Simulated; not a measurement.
{"formula": "LaAs2P3", "space_group": "P2_1/m", "property": "dielectric response", "method": {"name": "r²SCAN perturbation theory, at 0 K", "program": "dft", "known_error": "In our tests against measurements, in r²SCAN, electronic permittivities were typically 5% off (81 crystals)."}, "notes": ["HSE06, or a U, can also open a gap in a crystal that is really a metal, and an insulator's response then doesn't apply to it."], "caution": "Some of these results are doubtful; see the notes after them.", "structure": {"cell": {"a": 4.967, "b": 9.854, "c": 5.771, "beta": 107.26}, "sites": [["La", "2e", 0.0807, 0.25, 0.3861], ["As", "4f", 0.2785, 0.5517, 0.3778], ["P", "2e", 0.2837, 0.25, 0.9325], ["P", "4f", 0.3841, 0.593, 0.0219]], "relaxed_in": "r²SCAN", "starting_structure": "a calculated one, made by putting other elements into a structure from the Materials Project or the Crystallography Open Database and relaxing it with the learned potential PET-OMat"}, "values": {"static_permittivity": null, "electronic_permittivity": null, "ionic_permittivity": null, "refractive_index": null, "principal_refractive_indices": null, "birefringence": null, "reflectance_below_the_gap": null, "electronic_polarisability_Å3_per_formula_unit": null, "static_permittivity_tensor": null, "electronic_permittivity_tensor": null, "born_charges_e": null, "infrared_active_frequencies_cm-1": null, "permittivity_that_each_adds": null, "other_optical_frequencies_cm-1": null, "highest_polar_longitudinal_frequency_cm-1": null}, "ground_state": {"method": "r²SCAN", "program": "dft", "energy_above_hull_meV_per_atom": 11, "magnetic_order": "none"}, "notes_on_the_results": {"notes": ["No permittivity is given. In r²SCAN the crystal has no gap, so it screens a steady field completely.", "The crystal has no gap in r²SCAN, and a separate run found one of 0.09 eV in HSE06.", "The remaining notes are on the crystal's structure and ground state.", "The ground state's bands, in r²SCAN, touch or overlap only slightly, and that functional can close a real gap."]}}